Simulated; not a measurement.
{"formula": "Rb2PdCl3F", "space_group": "Amm2", "property": "spin–orbit splittings at the band edges", "method": {"name": "r²SCAN with spin–orbit coupling", "program": "dft", "known_error": "In our tests on 11 semiconductors with no atom heavier than tellurium, r²SCAN's split-off energies were typically 5% under the measured ones (in Carrier and Wei, arXiv:cond-mat/0403409), while its gaps are usually too narrow, and its spin splittings have had only one test against measurement (Sakano et al., arXiv:1205.3005)."}, "notes": ["The bands, and so the gap, were made self-consistent with spin–orbit coupling, with no atom moved.", "Coordinates of k are in the reciprocal axes of the conventional cell.", "The remaining notes are on the crystal's structure and ground state.", "In our tests on compounds of Rh, Ir, Pd, Pt or Au with oxygen or a halogen, the gap in r²SCAN+rVV10 was typically 30 to 50% narrower than HSE06's, which may itself be too wide."], "structure": {"cell": {"a": 4.047, "b": 9.043, "c": 10.457}, "sites": [["Rb", "4d", 0, 0.2161, 0], ["Pd", "2b", 0.5, 0, 0.251], ["Cl", "2b", 0.5, 0, 0.4682], ["Cl", "4e", 0.5, 0.2559, 0.2482], ["F", "2b", 0.5, 0, 0.0574]], "relaxed_in": "r²SCAN+rVV10", "starting_structure": "a calculated one, made by putting other elements into a structure from the Materials Project or the Crystallography Open Database and relaxing it with the learned potential PET-OMat"}, "values": {"r²SCAN_gap_without_the_coupling_eV": 1.82, "r²SCAN_gap_with_the_coupling_eV": 1.77, "valence_top_at": "near k = (0.5, 0.67, 0)", "conduction_bottom_at": "zone-boundary point k = (0, 0, 1)", "valence_spin_splitting_meV": 8, "conduction_spin_splitting_meV": 0, "conduction_spin_splitting_coefficient_α_eV_Å": "under 0.05"}, "ground_state": {"method": "r²SCAN+rVV10", "program": "dft", "energy_above_hull_meV_per_atom": 5, "magnetic_order": "none"}, "notes_on_the_results": {"notes": ["Without the coupling, the valence edge at the zone-boundary point k = (0.5, 0, 1) has three levels within 371 meV. With it, the second pair of levels there lies 288 meV lower than the first, and the third 520 meV lower. The closest fit to one threefold level has a split-off energy of 282 meV. That doesn't count as a value, since levels so far apart may be unrelated, and fit by chance.", "Without the coupling, the conduction edge isn't a threefold level that lies clear of the other bands, so it gets no split-off energy.", "Spins at the valence edge: the band's two branches lie 7.6 meV apart. The edge is a valley away from the k-points at which time reversal makes them meet, so it has no linear coefficient.", "Spins at the conduction edge: the band's two branches lie within 1 meV of each other. Near the zone-boundary point k = (0, 0, 1) they have no splitting that is linear in k, or one with a coefficient under 0.05 eV Å. The fit gives about 0.018, which is too small to be resolved here."]}, "run_times": {"this_property": ["r²SCAN single point, 2 runs (7 atoms): 5 s (54 k-points) and 11 s (192 k-points) on 4 vCPUs (AMD EPYC).", "r²SCAN single point with band energies, 2 runs (7 atoms, 54 k-points): 11 s (bands at 24 k-points) and 26 s (bands at 76 k-points) on 4 vCPUs (Intel Xeon).", "r²SCAN+SOC single point with band energies (7 atoms, 54 k-points, with a search for the band edges over many further k-points): 33 s on 16 vCPUs (Intel Xeon).", "Together these used 12 vCPU-minutes."]}}